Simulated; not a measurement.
{"material": "amorphous SiO₂/largely crystalline HfO₂ with an oxide layer of 50% Al and 50% Ca, at 3.6×10¹⁴ cations/cm²", "family": "thinner and thicker dipole layers between amorphous silica and largely crystalline hafnia", "design": {"dopant": "Al", "codopant": "Ca", "share": 50, "cations": 4}, "added_cations_1e14_per_cm2": {"Al": 1.81, "Ca": 1.81}, "method": "Learned potentials made this structure. NEP89 quenched the two films, and PET-MAD relaxed them, and then, with every mass set to 25 u, melted the middle of the stack at 5000 K, held it at 3200 K for 4.5 ps, cooled it to 1400 K in 9 ps and then to 100 K, and relaxed it. r²SCAN at 500 eV (PAW, Γ point, dipole correction) then relaxed it for up to 12 steps, towards 0.12 eV/Å. Atoms tagged 0 stayed where the potentials put them, and those tagged 2 moved as one body. The undoped stacks' and crystalline oxides' values were calculated beforehand in the DFT code, with the same PAW files. A threshold shift is the vacuum step of a blank, which is the same stack with a layer of HfO₂, less this stack's. The blank's layer has as many cations as this one. What HSE06 adds to the blank is taken from a blank with eight. No cell was tested for whether bonds still join the silica to the hafnia.", "check_against_measurements": "At this dose the method failed its check. With La, Al and Y, mean shifts from the blank were 0.165 V off, where predicting no shift gives 0.166, though the three came out in the measured order. From the stack with no layer, which wasn't the check's zero, they were 0.05 V off. The measured values were interpolated or scaled from other doses, and the other elements and quantities are unchecked at this one. Measured with Al alone, in other stacks: +40 mV for each 10¹⁴/cm² (Suarez-Segovia et al., IEEE Electron Device Letters), and +0.12 V for 0.56 nm of its oxide (Zheng et al., IEEE Transactions on Electron Devices, 2022). No measured shift was compared for Ca.", "limits": "There is no silicon channel, gate metal or fixed charge, and the layer was put at the interface by hand. The potentials have no explicit long-range electrostatics. PET-MAD's energies favour large dipoles more than r²SCAN's do, so it probably exaggerates differences between layers. The slab's free faces can set its gap. The melt's height is fixed by an assumed volume for each oxide, which the added thickness mostly repeats.", "note": "This is one small glass. Its step scatters from glass to glass by 0.6 to 1.2 V, depending on the layer, so only the mean of many is a prediction. A state's shares are as the DFT code divides it among the atoms, and another division would give other shares.", "zero_of_the_shifts": "The blank only adds HfO₂ to HfO₂, which should shift nothing, yet its vacuum step lies 0.21 ± 0.05 V from that of the stack with no layer, for an unknown cause. So the zero of these shifts is unsure by about that much, and those from the blank were mostly more negative than the measured ones.", "threshold_shift_of_all_cells_V": {"mean": -0.305, "standard_error": 0.076, "cells": 128, "mean_from_the_stack_with_no_layer": -0.091}, "r2SCAN": {"vacuum_step_hafnia_less_silica_eV": -0.655, "slab_gap_eV": 4.297, "highest_filled_state_shares": {"Si": 0.0, "O": 0.95, "Hf": 0.05, "Ca": 0.0, "Al": 0.0}, "lowest_empty_state_shares": {"Si": 0.0, "O": 0.4, "Hf": 0.6, "Ca": 0.0, "Al": 0.0}, "threshold_shift_V": -0.578, "largest_force_left_eV_per_angstrom": 0.036, "dopants": {"Al": {"effective_coordination_number": 4.41, "oxygen_bond_angstrom": 1.797, "share_of_its_oxygens_on_Si": 0.33, "share_of_its_oxygens_on_Hf": 0.78}, "Ca": {"effective_coordination_number": 5.41, "oxygen_bond_angstrom": 2.381, "share_of_its_oxygens_on_Si": 0.6, "share_of_its_oxygens_on_Hf": 0.8}}, "Si_O_Si_bridges": 42, "oxygens_on_one_Si": 13, "O_O_bonds": 0}, "structure_from_the_learned_potentials": {"cell_angstrom": [10.5, 10.5, 28.0], "elements": "Si Si O O Si O Si O Si Si O O O O O O Si O O Si O O Si O O O O O Si O O O O Si O O Si Si O O Si O Si Si O O Si Si O O O O O O Si O O O O O O O Si O O Si O Si Si O O Si O O O Hf Hf O Hf Hf O Hf Hf O O O O O O Hf O O O O O O O O O Hf Hf O O O Hf Hf O O O Hf O O O O Hf O Hf O O Hf Hf O Hf Hf Hf Hf O O O O O Hf O Hf O O O O O Hf O O O Hf O Ca O O Al O Ca Al O", "tags": "101011110001111000100001101100000001100111100011101010011100011000010001112212221112122122111221222121121112122221211122121121211122221121211122111111111", "positions_angstrom": [[1.226, 1.373, 12.6], [3.743, 7.962, 6.467], [6.823, 8.947, 15.253], [6.683, 7.696, 8.362], [7.43, 6.487, 17.63], [1.238, 7.751, 9.843], [0.514, 6.854, 14.541], [2.752, 5.682, 9.601], [7.82, 4.75, 7.52], [2.595, 2.684, 7.796], [5.491, 1.182, 6.633], [0.476, 7.703, 13.138], [4.907, 8.012, 16.795], [0.355, 7.836, 15.87], [5.725, 9.774, 10.694], [7.615, 5.301, 9.038], [2.109, 6.927, 8.776], [10.08, 1.79, 8.633], [6.138, 7.018, 10.734], [6.416, 6.373, 9.246], [4.412, 10.348, 8.595], [3.906, 3.559, 8.116], [4.159, 0.345, 7.059], [0.293, 0.435, 16.493], [1.973, 6.126, 14.361], [9.396, 4.462, 7.357], [5.605, 2.05, 12.506], [4.175, 1.51, 10.662], [6.806, 7.455, 6.75], [1.114, 6.364, 7.644], [6.284, 1.548, 9.13], [2.072, 2.208, 9.233], [2.573, 7.153, 5.615], [4.028, 4.717, 9.237], [5.128, 5.672, 8.584], [0.472, 1.762, 11.202], [0.014, 8.812, 9.652], [6.64, 1.864, 7.564], [7.368, 5.939, 6.495], [2.739, 2.047, 12.612], [10.38, 9.106, 12.635], [0.587, 1.911, 13.973], [7.615, 9.542, 13.942], [9.496, 8.738, 6.822], [3.752, 9.564, 6.167], [1.523, 3.654, 7.123], [5.789, 1.225, 13.867], [0.749, 1.358, 9.658], [4.243, 4.065, 10.765], [0.493, 5.216, 5.427], [8.966, 5.835, 17.556], [6.892, 3.44, 7.287], [5.58, 2.282, 15.108], [9.544, 8.254, 8.383], [1.056, 6.641, 6.052], [9.783, 8.91, 11.108], [7.317, 0.649, 13.976], [0.784, 10.237, 9.442], [3.296, 7.754, 8.031], [2.926, 1.389, 6.906], [8.011, 1.134, 7.167], [9.207, 9.467, 13.71], [4.2, 2.701, 11.88], [10.473, 7.84, 5.87], [5.292, 7.533, 6.134], [9.605, 1.288, 7.139], [10.063, 10.273, 6.757], [5.168, 0.567, 9.845], [0.107, 3.94, 6.419], [7.954, 8.522, 6.28], [10.096, 2.412, 6.03], [5.8, 8.415, 11.572], [3.42, 2.805, 18.376], [4.6, 6.385, 14.585], [1.985, 4.026, 20.756], [8.705, 0.525, 22.138], [8.488, 4.769, 15.585], [4.704, 7.53, 20.562], [3.458, 0.527, 22.147], [6.119, 2.276, 21.037], [2.26, 7.659, 17.566], [4.32, 0.75, 18.322], [5.505, 4.521, 14.804], [9.956, 4.029, 20.552], [0.638, 2.242, 18.879], [9.955, 0.528, 20.556], [4.754, 2.28, 22.514], [5.595, 9.31, 18.9], [4.704, 0.531, 20.56], [0.872, 5.777, 21.038], [7.308, 4.419, 14.09], [1.287, 5.485, 16.746], [8.889, 2.72, 15.962], [9.953, 7.528, 20.552], [1.984, 7.529, 20.757], [1.062, 10.233, 12.654], [10.002, 2.28, 22.512], [7.562, 9.278, 22.561], [7.562, 5.773, 22.566], [1.911, 9.579, 16.752], [6.119, 9.277, 21.04], [4.218, 3.936, 13.273], [5.92, 2.254, 18.708], [2.312, 2.277, 22.573], [0.217, 6.996, 17.836], [7.02, 1.92, 16.87], [3.722, 5.811, 18.309], [2.313, 9.278, 22.572], [0.371, 9.161, 18.511], [3.457, 7.527, 22.149], [7.234, 0.527, 20.746], [4.704, 4.034, 20.562], [1.984, 0.527, 20.759], [3.033, 9.682, 18.614], [0.872, 2.277, 21.041], [6.5, 3.86, 16.809], [10.084, 0.541, 18.444], [3.961, 4.393, 16.264], [10.004, 9.273, 22.512], [8.708, 7.523, 22.138], [1.661, 3.849, 18.07], [7.561, 2.274, 22.561], [4.757, 8.524, 14.55], [4.027, 7.888, 18.652], [0.871, 9.276, 21.04], [3.034, 6.304, 16.136], [7.234, 4.027, 20.747], [9.832, 5.765, 14.6], [6.935, 8.703, 12.719], [3.125, 0.664, 16.625], [7.231, 7.525, 20.754], [3.457, 4.027, 22.148], [10.003, 5.774, 22.509], [8.707, 4.024, 22.137], [6.381, 5.821, 18.747], [5.803, 0.298, 16.923], [4.754, 5.778, 22.524], [8.283, 0.82, 17.92], [2.311, 5.778, 22.568], [4.978, 4.195, 18.214], [0.883, 5.583, 19.035], [6.975, 6.107, 16.093], [4.756, 9.28, 22.518], [6.117, 5.775, 21.045], [4.768, 10.484, 14.028], [3.395, 5.968, 12.553], [2.92, 8.589, 15.241], [7.674, 8.068, 17.778], [6.371, 9.091, 17.191], [1.24, 2.979, 16.349], [3.039, 2.392, 15.085], [0.001, 1.99, 15.62], [4.492, 8.055, 12.482]]}, "structure_after_r2SCAN": {"cell_angstrom": [10.5, 10.5, 28.0], "elements": "Si Si O O Si O Si O Si Si O O O O O O Si O O Si O O Si O O O O O Si O O O O Si O O Si Si O O Si O Si Si O O Si Si O O O O O O Si O O O O O O O Si O O Si O Si Si O O Si O O O Hf Hf O Hf Hf O Hf Hf O O O O O O Hf O O O O O O O O O Hf Hf O O O Hf Hf O O O Hf O O O O Hf O Hf O O Hf Hf O Hf Hf Hf Hf O O O O O Hf O Hf O O O O O Hf O O O Hf O Ca O O Al O Ca Al O", "tags": "101011110001111000100001101100000001100111100011101010011100011000010001112212221112122122111221222121121112122221211122121121211122221121211122111111111", "positions_angstrom": [[1.319, 1.297, 12.493], [3.743, 7.962, 6.467], [7.032, 8.884, 15.103], [6.683, 7.696, 8.362], [7.627, 6.348, 17.32], [1.252, 7.759, 9.831], [0.661, 6.724, 14.264], [2.759, 5.685, 9.604], [7.82, 4.75, 7.52], [2.595, 2.684, 7.796], [5.491, 1.182, 6.633], [0.587, 7.618, 12.898], [5.139, 7.902, 16.549], [0.507, 7.668, 15.613], [5.812, 9.77, 10.631], [7.615, 5.301, 9.038], [2.109, 6.927, 8.776], [10.08, 1.79, 8.633], [6.176, 6.983, 10.727], [6.416, 6.373, 9.246], [4.412, 10.348, 8.595], [3.906, 3.559, 8.116], [4.159, 0.345, 7.059], [0.484, 0.305, 16.252], [2.137, 6.04, 14.089], [9.396, 4.462, 7.357], [5.73, 1.983, 12.324], [4.164, 1.484, 10.606], [6.806, 7.455, 6.75], [1.114, 6.364, 7.644], [6.284, 1.548, 9.13], [2.072, 2.208, 9.233], [2.573, 7.153, 5.615], [4.028, 4.717, 9.237], [5.128, 5.672, 8.584], [0.492, 1.675, 11.147], [0.046, 8.826, 9.602], [6.64, 1.864, 7.564], [7.368, 5.939, 6.495], [2.81, 2.001, 12.541], [10.518, 9.066, 12.521], [0.592, 1.836, 13.794], [7.785, 9.488, 13.798], [9.496, 8.738, 6.822], [3.752, 9.564, 6.167], [1.523, 3.654, 7.123], [5.954, 1.152, 13.674], [0.77, 1.321, 9.609], [4.287, 4.046, 10.719], [0.493, 5.216, 5.427], [9.151, 5.67, 17.245], [6.892, 3.44, 7.287], [5.753, 2.19, 14.926], [9.544, 8.254, 8.383], [1.056, 6.641, 6.052], [9.814, 8.985, 11.037], [7.489, 0.595, 13.785], [0.848, 10.217, 9.319], [3.296, 7.754, 8.031], [2.926, 1.389, 6.906], [8.011, 1.134, 7.167], [9.376, 9.399, 13.626], [4.276, 2.662, 11.821], [10.473, 7.84, 5.87], [5.292, 7.533, 6.134], [9.605, 1.288, 7.139], [10.063, 10.273, 6.757], [5.189, 0.553, 9.83], [0.107, 3.94, 6.419], [7.954, 8.522, 6.28], [10.096, 2.412, 6.03], [5.872, 8.415, 11.503], [3.627, 2.659, 18.101], [4.788, 6.298, 14.349], [2.217, 3.883, 20.455], [8.937, 0.382, 21.837], [8.706, 4.615, 15.308], [4.936, 7.388, 20.262], [3.69, 0.384, 21.846], [6.351, 2.134, 20.736], [2.444, 7.506, 17.319], [4.505, 0.621, 18.066], [5.727, 4.463, 14.626], [10.188, 3.886, 20.251], [0.824, 2.089, 18.588], [10.187, 0.385, 20.255], [4.986, 2.138, 22.213], [5.844, 9.151, 18.641], [4.936, 0.388, 20.259], [1.104, 5.634, 20.737], [7.497, 4.224, 13.854], [1.455, 5.339, 16.468], [9.072, 2.601, 15.803], [10.185, 7.386, 20.252], [2.216, 7.386, 20.456], [1.236, 10.15, 12.546], [10.234, 2.137, 22.211], [7.794, 9.135, 22.26], [7.794, 5.63, 22.266], [2.103, 9.456, 16.539], [6.351, 9.134, 20.739], [4.349, 3.836, 13.157], [6.139, 2.122, 18.449], [2.544, 2.135, 22.272], [0.39, 6.869, 17.568], [7.19, 1.794, 16.623], [3.905, 5.663, 18.074], [2.545, 9.135, 22.271], [0.582, 9.036, 18.247], [3.689, 7.385, 21.848], [7.466, 0.384, 20.445], [4.936, 3.892, 20.261], [2.216, 0.385, 20.458], [3.265, 9.522, 18.355], [1.103, 2.134, 20.74], [6.694, 3.756, 16.574], [10.234, 0.387, 18.167], [4.149, 4.29, 16.03], [10.235, 9.131, 22.211], [8.94, 7.381, 21.838], [1.85, 3.712, 17.827], [7.793, 2.132, 22.26], [4.939, 8.448, 14.412], [4.246, 7.723, 18.371], [1.102, 9.134, 20.74], [3.173, 6.166, 15.871], [7.466, 3.884, 20.446], [10.015, 5.6, 14.275], [7.056, 8.646, 12.604], [3.29, 0.541, 16.394], [7.463, 7.382, 20.453], [3.689, 3.884, 21.847], [10.235, 5.632, 22.208], [8.939, 3.882, 21.836], [6.577, 5.708, 18.446], [5.96, 0.179, 16.675], [4.986, 5.635, 22.223], [8.433, 0.556, 17.585], [2.543, 5.635, 22.267], [5.174, 4.065, 17.966], [1.071, 5.448, 18.744], [7.163, 5.972, 15.781], [4.988, 9.137, 22.217], [6.349, 5.632, 20.744], [4.955, 10.401, 13.836], [3.585, 5.899, 12.362], [3.092, 8.471, 15.041], [7.919, 7.915, 17.493], [6.625, 9.0, 16.973], [1.43, 2.86, 16.112], [3.249, 2.311, 14.918], [0.166, 1.873, 15.449], [4.553, 8.053, 12.364]]}, "run_times": ["melt and quench of 2 cells with the learned potential PET-MAD, 64 runs (153 atoms): 3,004 to 7,152 s each on 4 vCPUs (AMD EPYC).", "r²SCAN relaxation, 128 runs (153 atoms): 80 to 699 s each on 16 vCPUs (AMD EPYC, Intel Xeon).", "HSE06 single point, 4 runs (153 atoms): 375 to 753 s each on 16 vCPUs (AMD EPYC, Intel Xeon)."]}